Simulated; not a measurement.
{"formula": "C24H20AlCl4P", "space_group": "I-4", "property": "band gap under pressure", "method": {"name": "r²SCAN+rVV10, from cells of slightly less and more volume with the shape and atoms relaxed, at 0 K", "program": "dft", "known_error": "In our tests of r²SCAN on nine mostly stiff crystals without moments, the gap's dE/d ln V was on average 1.0 eV from the measured one and its dE/dP 7 meV per GPa, though a soft crystal's error per GPa can be many times that."}, "notes": ["Its molecules, chains or layers are only weakly bound to one another, so the modulus, and any slope per GPa, is rough.", "The remaining notes are on the crystal's structure and ground state.", "In a crystal of molecules, the gap in r²SCAN+rVV10 was typically 35 to 45% narrower than by G₀W₀ in our tests."], "caution": "Some of these results are doubtful; see the notes after them.", "values": {"gap_slope_with_pressure_meV_per_GPa": -129, "gap_slope_with_log_volume_eV": 1.48, "least_direct_gap_slope_with_log_volume_eV": 0.43, "hydrostatic_bulk_modulus_GPa": 11.4}, "structure": {"cell": {"a": 12.92, "c": 6.774}, "sites": [["Al", "2a", 0, 0, 0], ["C", "8g", 0.0057, 0.273, 0.659], ["C", "8g", 0.0253, 0.6465, 0.5376], ["C", "8g", 0.0457, 0.3977, 0.4057], ["C", "8g", 0.1077, 0.238, 0.6527], ["C", "8g", 0.1364, 0.6481, 0.0985], ["C", "8g", 0.1788, 0.2839, 0.5265], ["P", "2c", 0, 0.5, 0.25], ["H", "8g", 0.0493, 0.7631, 0.7578], ["H", "8g", 0.1042, 0.6179, 0.5452], ["H", "8g", 0.1, 0.7039, 0.1956], ["H", "8g", 0.1307, 0.174, 0.7464], ["H", "8g", 0.2416, 0.7587, 0.9749], ["Cl", "8g", 0.0406, 0.1323, 0.1753]], "relaxed_in": "r²SCAN+rVV10", "starting_structure": "a measured one from the Crystallography Open Database"}, "ground_state": {"method": "r²SCAN+rVV10", "program": "dft", "energy_above_hull_meV_per_atom": 134, "band_gap_eV": 4.13, "magnetic_order": "none"}, "notes_on_the_results": {"notes": ["With 2% less and more volume (steps of 0.02 in ln V), and the shape and atoms relaxed, the pressure changes by +0.25 and −0.21 GPa, which is a bulk modulus of 11.4 GPa. Each 1% of volume changes a by 0.17% and c by 0.65%.", "The r²SCAN+rVV10 gap changes by −30 meV when squeezed and by +29 meV when stretched, so dE/d ln V is 1.48 eV and dE/dP is −129.4 meV per GPa.", "The least direct gap changes by −9 meV when squeezed and by +9 meV when stretched, so its dE/d ln V is 0.43 eV and its dE/dP is −37.6 meV per GPa.", "A slope of under 1 eV in the volume is within the method's error, so even its sign is unsure."]}, "run_times": {"this_property": ["r²SCAN+rVV10 relaxation in a fixed cell, 5 runs (50 atoms, 81 k-points): from 13 s (1 step) to 82 s (6 steps) on 16 vCPUs, summing to 3.8 min.", "r²SCAN+rVV10 single point with band energies, 3 runs (50 atoms, 24 k-points, bands at 37 k-points): 26 to 34 s each on 16 vCPUs (Intel Xeon), summing to 89 s.", "Together these used 84 vCPU-minutes."]}}